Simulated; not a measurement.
{"property": "adsorption energy", "adsorbate": "In(NMe2)3", "adsorbate_name": "tris(dimethylamido)indium", "adsorbate_formula": "C6H18InN3", "surface": "α-cristobalite SiO₂(101) with 4.9 single silanols per nm²", "series": ["Adsorption of compounds of In on α-cristobalite SiO₂(101) with 4.9 single silanols per nm², changing the ligands", "Adsorption of the compounds M(NMe2)3 on α-cristobalite SiO₂(101) with 4.9 single silanols per nm², changing the central atom M", "Adsorption of In(NMe2)3 on hydroxylated crystalline oxides, changing the oxide", "Adsorption of In(NMe2)3 on the metals, nitrides and oxides that meet in selective deposition, changing the surface"], "definition": "The energy of the slab with one adsorbate, less those of the relaxed clean slab and the free adsorbate, so that a negative one means binding. It has no zero-point, thermal or spin–orbit term.", "method": "Plane-wave PAW DFT, with a dipole correction and Gaussian smearing of 0.01 eV, extrapolated to none. r²SCAN+rVV10 relaxed the slabs at a cutoff of 570 eV with the Γ point. rev-vdW-DF2, RPBE-D3, HSE06-D3 and ωB97M-V are self-consistent single points on those structures, at 510 eV (570 for ωB97M-V). D3 is the dftd3 library's, with zero damping for RPBE and Becke–Johnson damping for HSE06. The free adsorbate is in a box, at Γ, relaxed from a conformer that the learned potential OrbMol chose. The DFT code's cutoffs are the middle of a smooth edge, and its single points have its search for lower electronic states. The slab's runs have no spin, and that with the adsorbate was tested for a magnetic state.", "slab": "The slab was cut from the bulk crystal, with two sheets of tetrahedra. Its lowest layers are held at the bulk's places, and their cut bonds are capped with H. Its top was annealed with the learned potential PET-MAD-S 1.6, and r²SCAN+rVV10 then chose among several forms. Its cell has 64 O, 32 Si and 16 H, and one adsorbate on one side, which is 0.61 per nm².", "search": "The learned potential PET-MAD with D3 and another learned potential proposed poses from 240 starts and 48 further moves. DFT took a few steps in 22 trials, and went on to relax 13. The search was for the whole molecule, and didn't look for its reactions, whose products may lie much lower. Starts were put in contact, so a barrier may lie between the gas and a structure here.", "known_errors": "Against 14 measured energies of small molecules on hydroxylated silica, r²SCAN+rVV10 failed our check. It missed them by 0.51 eV on average (95% of their mean), mostly binding too strongly, and changes between like cases by 0.30 eV (326%). The other methods' errors in the energies were 83% in rev-vdW-DF2, 78% in RPBE-D3, 101% in HSE06-D3 and 93% in ωB97M-V. All but one of those cases set a powder against the best site of a small patch of glass, which has deep hollows and strained Si. They leave out additions across a Si–O bond, by a rule made after the first results. On quartz, the one crystal, r²SCAN+rVV10's error was 5%. None of those adsorbates split or took the slab's atoms. In 76 adsorptions of molecules on silicon and, less often, its oxide and nitride, mostly weak ones, the mean differences from our values corrected to CCSD(T) were 8% (0.05 eV) for r²SCAN+rVV10, 10% for rev-vdW-DF2, 12% for ωB97M-V, 15% for RPBE-D3 and 17% for HSE06-D3. In 70 random cases, two searches that were at least as thorough as this one differed by over 0.05 eV in five (by up to 1.2 eV, or about 50%), and in a sixth only one of them found a minimum with the molecule whole. So a lower structure is missed in a few per cent or more. In 25 cases, 1.3 to 2 times the area moved the energy by 0.02 eV on average (1%), and 0.19 at most. In 27 cases on nine crystalline faces, a slab half as thick again moved it by 0.01 eV on average (1%) and 0.08 at most, but on rutile TiO₂(110) the thickness moved it by up to 0.3 eV (12%).", "notes": ["The energies count from a single molecule, but its vapour can be largely dimers or larger clusters, from which it would bind less strongly."], "outcome": "No start stayed whole when DFT relaxed it, even one that began with no bond to the surface, so there is no value for the whole adsorbate. The rest is for the lowest product of those starts or of the same at other sites, which needn't be the lowest that there is.", "energy_of_that_product_eV": {"r²SCAN+rVV10": -3.84, "rev-vdW-DF2": -3.4, "RPBE-D3": -3.35, "HSE06-D3": -3.69, "ωB97M-V": -3.8}, "agreement": "The 5 functionals agree on the sign. They span 0.49 eV, or 13% of r²SCAN+rVV10's value.", "in_r²SCAN+rVV10": {"geometry": {"about": "A bond here is a distance within 0.4 Å of the sum of two covalent radii, or 0.3 Å with H.", "binding": "It has become C6H20InN3 (with H2 from the slab, bonded to the surface's O). Within the slab 2 O–H bonds opened.", "bonds_to_the_surface": {"adsorbate In (which had bonds to 3 N) to surface O (which had bonds to 1 H and 1 Si)": {"ang": [2.03, 2.1], "bond_index_ICOBI": [0.59, 0.51]}, "adsorbate N (which had bonds to 2 C and 1 In) to surface H (which had bonds to 1 O)": {"ang": [1.02, 1.02], "bond_index_ICOBI": [0.86, 0.8]}}, "hydrogen_bonds_ang": [{"surface O–H···N": 1.57}, {"adsorbate N–H···O": 2.12}], "height_of_its_lowest_In_over_the_outermost_O_ang": 0.94, "its_most_changed_bonds_free_and_adsorbed_ang": {"In–N": [[2.036, 2.463], [2.036, 2.287], [2.035, 2.146]], "C–N": [[1.446, 1.475], [1.445, 1.471], [1.446, 1.47], [1.446, 1.469]], "C–H": [[1.103, 1.089], [1.102, 1.088], [1.103, 1.09], [1.102, 1.091]]}, "largest_move_in_the_slab_but_for_H_ang": {"O": 0.16}, "shortest_distance_to_its_periodic_images_ang": 5.51}, "rVV10's_term_within_the_whole_eV": -0.58, "bader_charges_e": {"net_on_the_adsorbate's_atoms": 0.79, "at_its_closest_bonds_before_and_after": {"adsorbate N (which had bonds to 2 C and 1 In)": [-1.21, -1.06], "surface H (which had bonds to 1 O)": [0.62, 0.37], "adsorbate In (which had bonds to 3 N)": [1.54, 1.84], "surface O (which had bonds to 1 H and 1 Si)": [-1.46, -1.54]}}, "dipole_of_the_free_adsorbate_debye": 0.94, "shift_of_the_vacuum_level_on_adsorption_eV": -1.54, "other_relaxed_structures": [{"binding": "It has become C6H20InN3 (with H2 from the slab, bonded to the surface's O). Within the slab 2 O–H bonds opened.", "energy_from_the_same_zero_eV": -3.75}], "structure": {"about": "In Å, from the slab's nearest atom, with z along the outward normal.", "cell_ang": [[12.857, 0.0, 0.0], [-2.052, 12.692, 0.0], [0.0, 0.0, 32.0]], "adsorbate": ["In 2.18 -0.77 -1.48", "C 0.51 -1.38 1.40", "N 0.23 -0.99 0.01", "C -0.95 -1.70 -0.52", "H -0.34 -1.20 2.06", "H 0.74 -2.45 1.42", "H 1.38 -0.83 1.78", "H -1.18 -1.31 -1.50", "H -1.81 -1.58 0.15", "H -0.72 -2.76 -0.62", "C 1.84 -3.99 -0.92", "N 2.83 -2.90 -0.95", "C 3.81 -3.01 0.14", "H 2.34 -4.96 -1.05", "H 1.32 -3.99 0.03", "H 1.13 -3.85 -1.73", "H 4.27 -4.00 0.15", "H 3.31 -2.85 1.10", "H 4.58 -2.25 -0.01", "C 3.45 1.99 -1.31", "N 2.26 1.28 -0.85", "C 2.02 1.65 0.54", "H 3.33 3.07 -1.11", "H 4.37 1.66 -0.82", "H 3.58 1.88 -2.38", "H 2.82 1.34 1.22", "H 1.94 2.75 0.61", "H 1.07 1.26 0.92"], "nearest_atoms_of_the_slab": ["H 0.00 0.00 0.00", "H 3.37 -3.01 -1.81", "H 1.11 1.86 -1.76", "O 0.77 -1.25 -2.86", "O 4.08 -0.92 -2.38", "O 3.09 0.57 -4.27", "O 0.36 2.24 -2.37", "O 1.45 -3.31 -4.37", "Si 4.40 -0.29 -3.80", "O 5.67 0.72 -3.78", "O 4.54 -4.52 -2.74", "O 0.26 -5.65 -3.79", "H 5.46 -4.33 -2.51", "O 1.95 3.87 -3.79", "O 4.47 4.02 -4.49", "Si 1.32 -4.87 -4.75", "Si 0.61 -1.91 -4.29", "O -2.28 -0.18 -4.37", "O -0.92 -2.36 -4.60", "Si 0.67 2.86 -3.82", "O -3.42 -2.53 -3.79", "H -1.87 1.91 -2.52", "O 2.78 -5.50 -4.47", "Si -2.39 -1.74 -4.77", "Si 1.90 0.54 -5.37", "Si 2.99 4.63 -4.75", "O 0.88 1.73 -4.97", "Si 4.33 -5.12 -4.25"]}}, "orbital_levels_from_the_vacuum_eV": {"about": "A thin slab's edges differ from a thick crystal's, and may be those of either face. An empty level within 1.2 eV of the vacuum is left out.", "r²SCAN+rVV10": {"clean_slab_over_the_whole_zone": {"highest_filled": -8.31, "lowest_empty": -1.59}, "free_adsorbate": {"highest_filled": -4.65, "lowest_empty": -1.72}, "with_the_adsorbate_on_the_mesh": {"highest_filled": -4.93, "shares_of_those_on_the_adsorbate": [0.79]}}, "HSE06": {"clean_slab_over_the_whole_zone": {"highest_filled": -9.17, "lowest_empty": -1.4}, "free_adsorbate": {"highest_filled": -5.3, "lowest_empty": -1.51}, "with_the_adsorbate_on_the_mesh": {"highest_filled": -5.58, "shares_of_those_on_the_adsorbate": [0.8]}}}, "runs_below": "They are those on the slab with its adsorbate, and any that ran out of memory. The references' had like inputs, and are left out with their warnings. The first steps were stopped after six on purpose, which the DFT code can call a failure.", "run_times": ["run in the DFT code that needed more memory, 3 runs: 40 to 130 s each on 8 vCPUs (AMD EPYC).", "relaxations with a learned potential, and not DFT (140 atoms): 66 s on one shared H100.", "search for poses with the learned potential PET-MAD-S 1.6.0 and D3 (140 atoms): 2,006 s on 16 vCPUs (AMD EPYC).", "r²SCAN+rVV10 first steps from several poses in the DFT code, 6 runs (140 atoms): 250 to 810 s each on 8 vCPUs (AMD EPYC, Intel Xeon).", "r²SCAN+rVV10 relaxation, 13 runs (140 atoms): 313 to 960 s each on 8 vCPUs (AMD EPYC, Intel Xeon).", "r²SCAN+rVV10 single point, 2 runs (140 atoms): 100 to 309 s each on 16 vCPUs (Intel Xeon).", "rev-vdW-DF2 and RPBE single points (140 atoms): 60 s on 8 vCPUs (AMD EPYC).", "HSE06 single point (140 atoms): 16 s on one H200.", "ωB97M-V single point (140 atoms): 21 s on one H200."]}